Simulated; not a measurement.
{"formula": "C26H30N8NiS4", "space_group": "P-1", "property": "electric field gradients and quadrupole couplings", "method": {"name": "r²SCAN+rVV10", "program": "our DFT code", "known_error": "In our tests on 74 crystals, 83 quadrupole couplings of various elements lay typically 10% from the measured ones, and within 25% four times in five, though small ones can be far off."}, "notes": ["The gradients are for atoms at rest. Vzz is the tensor's principal value of largest size. A coupling is the size of eQVzz/h, for the isotope's tabulated quadrupole moment Q (Stone, IAEA, INDC(NDS)-0833, 2021). A site's number counts its element's sites in the structure's order.", "The gradient at Ni is less sure than the known error says. In our repeats of gradients over 0.3 × 10²¹ V/m² that passed our other checks, our DFT code's and VASP's sizes differed by over a quarter at 17 of 48 sites of Ni and 12 of 44 of Ir, against 4% of all others.", "Our tests had no ²H, and no ¹⁴N in a molecule. Where water or a CH₃, NH₃ or NH₄ group turns, a measured coupling is an average, and can be far smaller."], "caution": "Some of these results are doubtful; see the notes after them.", "values": {"sites": {"Ni": {"Vzz_1e21_V_per_m2": -15.9, "asymmetry": 0.59, "isotope": "61Ni", "quadrupole_coupling_size_MHz": 62.1, "highest_NQR_line_MHz": 32.8}, "C1": {"Vzz_1e21_V_per_m2": 0.93, "asymmetry": 0.63}, "C2": {"Vzz_1e21_V_per_m2": -3.36, "asymmetry": 0.08}, "C3": {"Vzz_1e21_V_per_m2": 3.38, "asymmetry": 0.14}, "C4": {"Vzz_1e21_V_per_m2": 1.04, "asymmetry": 0.35}, "C5": {"Vzz_1e21_V_per_m2": 0.94, "asymmetry": 0.65}, "C6": {"Vzz_1e21_V_per_m2": -3.49, "asymmetry": 0.08}, "C7": {"Vzz_1e21_V_per_m2": 1.83, "asymmetry": 0.48}, "C8": {"Vzz_1e21_V_per_m2": 3.33, "asymmetry": 0.12}, "C9": {"Vzz_1e21_V_per_m2": 3.93, "asymmetry": 0.17}, "C10": {"Vzz_1e21_V_per_m2": 2.95, "asymmetry": 0.8}, "C11": {"Vzz_1e21_V_per_m2": -3.26, "asymmetry": 0.63}, "C12": {"Vzz_1e21_V_per_m2": -3.49, "asymmetry": 0.6}, "C13": {"Vzz_1e21_V_per_m2": 1.96, "asymmetry": 0.42}, "N1": {"Vzz_1e21_V_per_m2": -7.76, "asymmetry": 0.25, "Vzz_axis": "towards a neighbouring C", "isotope": "14N", "quadrupole_coupling_size_MHz": 3.83, "highest_NQR_line_MHz": 3.11}, "N2": {"Vzz_1e21_V_per_m2": -8.64, "asymmetry": 0.02, "Vzz_axis": "at 85° to its shortest bond (to C)", "isotope": "14N", "quadrupole_coupling_size_MHz": 4.27, "highest_NQR_line_MHz": 3.23}, "N3": {"Vzz_1e21_V_per_m2": -7.69, "asymmetry": 0.24, "Vzz_axis": "towards a neighbouring C", "isotope": "14N", "quadrupole_coupling_size_MHz": 3.8, "highest_NQR_line_MHz": 3.08}, "N4": {"Vzz_1e21_V_per_m2": -4.24, "asymmetry": 0.01, "Vzz_axis": "at 88° to its shortest bond (to C)", "isotope": "14N", "quadrupole_coupling_size_MHz": 2.1, "highest_NQR_line_MHz": 1.58}, "H1": {"Vzz_1e21_V_per_m2": 2.7, "asymmetry": 0.06, "isotope": "2H", "quadrupole_coupling_size_MHz": 0.186, "highest_NQR_line_MHz": 0.143}, "H2": {"Vzz_1e21_V_per_m2": 2.75, "asymmetry": 0.04, "isotope": "2H", "quadrupole_coupling_size_MHz": 0.19, "highest_NQR_line_MHz": 0.144}, "H3": {"Vzz_1e21_V_per_m2": 2.83, "asymmetry": 0.09, "isotope": "2H", "quadrupole_coupling_size_MHz": 0.195, "highest_NQR_line_MHz": 0.151}, "H4": {"Vzz_1e21_V_per_m2": 2.78, "asymmetry": 0.03, "isotope": "2H", "quadrupole_coupling_size_MHz": 0.192, "highest_NQR_line_MHz": 0.145}, "H5": {"Vzz_1e21_V_per_m2": 2.83, "asymmetry": 0.03, "isotope": "2H", "quadrupole_coupling_size_MHz": 0.196, "highest_NQR_line_MHz": 0.148}, "H6": {"Vzz_1e21_V_per_m2": 2.69, "asymmetry": 0.06, "isotope": "2H", "quadrupole_coupling_size_MHz": 0.186, "highest_NQR_line_MHz": 0.142}, "H7": {"Vzz_1e21_V_per_m2": 2.8, "asymmetry": 0.1, "isotope": "2H", "quadrupole_coupling_size_MHz": 0.194, "highest_NQR_line_MHz": 0.15}, "H8": {"Vzz_1e21_V_per_m2": 2.83, "asymmetry": 0.09, "isotope": "2H", "quadrupole_coupling_size_MHz": 0.195, "highest_NQR_line_MHz": 0.151}, "H9": {"Vzz_1e21_V_per_m2": 2.71, "asymmetry": 0.06, "isotope": "2H", "quadrupole_coupling_size_MHz": 0.187, "highest_NQR_line_MHz": 0.143}, "H10": {"Vzz_1e21_V_per_m2": 2.68, "asymmetry": 0.09, "isotope": "2H", "quadrupole_coupling_size_MHz": 0.185, "highest_NQR_line_MHz": 0.143}, "H11": {"Vzz_1e21_V_per_m2": 2.72, "asymmetry": 0.06, "isotope": "2H", "quadrupole_coupling_size_MHz": 0.188, "highest_NQR_line_MHz": 0.144}, "H12": {"Vzz_1e21_V_per_m2": 2.69, "asymmetry": 0.11, "isotope": "2H", "quadrupole_coupling_size_MHz": 0.186, "highest_NQR_line_MHz": 0.145}, "H13": {"Vzz_1e21_V_per_m2": 2.75, "asymmetry": 0.09, "isotope": "2H", "quadrupole_coupling_size_MHz": 0.19, "highest_NQR_line_MHz": 0.147}, "H14": {"Vzz_1e21_V_per_m2": 2.87, "asymmetry": 0.08, "isotope": "2H", "quadrupole_coupling_size_MHz": 0.199, "highest_NQR_line_MHz": 0.153}, "H15": {"Vzz_1e21_V_per_m2": 2.72, "asymmetry": 0.06, "isotope": "2H", "quadrupole_coupling_size_MHz": 0.188, "highest_NQR_line_MHz": 0.144}, "S1": {"Vzz_1e21_V_per_m2": 18.9, "asymmetry": 0.23, "isotope": "33S", "quadrupole_coupling_size_MHz": 31.7, "highest_NQR_line_MHz": 16.0}, "S2": {"Vzz_1e21_V_per_m2": 19.0, "asymmetry": 0.26, "isotope": "33S", "quadrupole_coupling_size_MHz": 31.8, "highest_NQR_line_MHz": 16.1}}}, "structure": {"cell": {"a": 8.375, "b": 8.624, "c": 10.785, "alpha": 105.57, "beta": 99.63, "gamma": 104.9}, "sites": [["Ni", "1a", 0, 0, 0], ["C", "2i", 0.116, 0.3026, 0.2608], ["C", "2i", 0.1291, 0.4595, 0.3521], ["C", "2i", 0.116, 0.3525, 0.8373], ["C", "2i", 0.1913, 1.0041, 0.6169], ["C", "2i", 0.2196, 0.2078, 0.2842], ["C", "2i", 0.3451, 0.2562, 0.404], ["C", "2i", 0.3207, 0.5889, 0.0833], ["C", "2i", 0.2949, 0.5184, 0.7218], ["C", "2i", 0.3742, 1.0105, 0.6656], ["C", "2i", 0.3558, 0.604, 0.9621], ["C", "2i", 0.4245, 0.1322, 0.9063], ["C", "2i", 0.4102, 0.7131, 0.2014], ["C", "2i", 0.5089, 0.2511, 1.0275], ["N", "2i", 0.136, 0.5907, 0.4224], ["N", "2i", 0.2647, 0.4895, 0.844], ["N", "2i", 0.4495, 0.2894, 0.5011], ["N", "2i", 0.4643, 0.1481, 0.7928], ["H", "2i", 0.0257, 0.4028, 0.8843], ["H", "2i", 0.1182, 0.9879, 0.6901], ["H", "2i", 0.0519, 0.2803, 0.7338], ["H", "2i", 0.1311, 0.8954, 0.5263], ["H", "2i", 0.1877, 0.1196, 0.595], ["H", "2i", 0.1522, 0.2677, 0.8876], ["H", "2i", 0.2214, 0.481, 0.0848], ["H", "2i", 0.2072, 0.4137, 0.6373], ["H", "2i", 0.271, 0.635, 0.7145], ["H", "2i", 0.322, 1.0192, 0.8957], ["H", "2i", 0.3795, 0.8915, 0.6804], ["H", "2i", 0.386, 0.7068, 0.2957], ["H", "2i", 0.4478, 0.0326, 0.5943], ["H", "2i", 0.4698, 0.229, 0.1135], ["H", "2i", 0.4253, 0.5256, 0.7155], ["S", "2i", 0.0388, 0.7704, 0.889], ["S", "2i", 0.196, 0.0166, 0.1653]], "relaxed_in": "r²SCAN+rVV10", "starting_structure": "a measured one from the Crystallography Open Database"}, "ground_state": {"method": "r²SCAN+rVV10", "program": "our DFT code", "energy_above_hull_meV_per_atom": 224, "magnetic_order": "none"}, "notes_on_the_results": {"notes": ["By Löwdin's projections, N1's p orbital along the axis of Vzz holds 1.49 electrons, and the two across it 1.11 each on average; N2's p orbital along the axis of Vzz holds 1.56 electrons, and the two across it 1.17 each on average; N3's p orbital along the axis of Vzz holds 1.49 electrons, and the two across it 1.12 each on average. These counts move charge from anions to cations, so they compare only between sites with like neighbours, and to about 0.03 electron. In our tests such counts followed large changes of a gradient, but not always those of about 10%.", "Where the asymmetry is near 1, Vzz's sign and axis say little.", "The remaining notes are on the crystal's structure and ground state.", "The crystal's relaxation moved far from the starting structure.", "Its volume ends 8% smaller and its cell's b ends 8% shorter than in the measured structure from which it began. The calculation leaves out thermal and zero-point expansion.", "In our tests on crystals of molecules, so narrow a gap in r²SCAN+rVV10 was typically 40 to 50% narrower than HSE06's."]}, "run_times": {"this_property": ["Our DFT code, r²SCAN+rVV10 single point with electric field gradients (69 atoms, 72 k-points): 45 s on 16 vCPUs (Intel Xeon).", "Our DFT code, r²SCAN+rVV10 single point (69 atoms, 72 k-points): 2.2 min on 16 vCPUs (Intel Xeon).", "Together these used 47 vCPU-minutes."]}}